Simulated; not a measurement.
{"formula": "LiIrGe", "space_group": "P4/nmm", "property": "Mössbauer parameters", "of": {"nucleus": "193Ir"}, "method": {"name": "r²SCAN", "program": "dft", "known_error": "These runs use's own PAW data, which differ from the ground state's."}, "notes": ["Spin–orbit coupling is left out, which can move the gradients at and beside Ir. In our tests it moved some heavy elements' by next to nothing, and Bi's in Bi₂Se₃ by over half."], "values": {"sites": {"Ir": {"isomer_shift_mm_per_s": -0.33, "quadrupole_splitting_mm_per_s": 3.59, "Vzz_1e21_V_per_m2": 23.3, "asymmetry": 0, "Vzz_axis": "along c"}}}, "structure": {"origin_choice": 2, "cell": {"a": 4.045, "c": 6.145}, "sites": [["Li", "2c", 0.25, 0.25, 0.3234], ["Ir", "2a", 0.75, 0.25, 0], ["Ge", "2c", 0.25, 0.25, 0.7704]], "relaxed_in": "r²SCAN", "starting_structure": "a calculated one from the Alexandria database"}, "ground_state": {"method": "r²SCAN", "program": "dft", "energy_above_hull_meV_per_atom": 0, "magnetic_order": "none"}, "notes_on_the_results": {"notes": ["The parameters are for atoms at rest. Velocities are for the γ ray of 73 keV. The splitting has the sign of eQVzz, for the ground level's tabulated quadrupole moment Q of +751 mb (Stone, IAEA, INDC(NDS)-0833, 2021).", "By Löwdin's projections in the DFT code, Ir's d orbitals hold 8.17 electrons, and dxy + dx²−y² − (dxz + dyz)/2 − dz² is −0.21, with z along the axis of Vzz. These counts move charge from anions to cations, so they compare only between sites with like neighbours, and to about 0.03 electron. A positive imbalance makes Vzz more positive, but uneven p orbitals, which aren't counted, often outweigh it.", "The isomer shift is against Ir metal, from the density at the nucleus by a straight line that is fitted to the measured shifts of 7 sites. So few sites make the known error itself unsure, and five of them are complex ions, which we calculated in salts of our own choice."]}, "run_times": {"this_property": ["r²SCAN single point with electric field gradients (6 atoms, 3,920 k-points): 26 s on 4 vCPUs (Intel Xeon).", "r²SCAN single point with electric field gradients on a coarser k-mesh as a check (6 atoms, 1,792 k-points): 19 s on 4 vCPUs (Intel Xeon).", "r²SCAN single point (6 atoms, 864 k-points): 14 s on 4 vCPUs (Intel Xeon).", "Together these used 3.9 vCPU-minutes."]}}